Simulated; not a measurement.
{"formula": "Ce6Si4S17", "space_group": "P-1", "property": "band gap and magnetic moments under pressure", "method": {"name": "r²SCAN, from cells of slightly less and more volume with the shape and atoms relaxed, at 0 K", "program": "dft", "known_error": "In our tests of r²SCAN on nine mostly stiff crystals without moments, the gap's dE/d ln V was on average 1.0 eV from the measured one and its dE/dP 7 meV per GPa, though a soft crystal's error per GPa can be many times that, and those tests say nothing of a magnet's slopes."}, "notes": ["The remaining notes are on the crystal's structure and ground state.", "r²SCAN leaves the 4f electron of trivalent Ce at the Fermi level, which can make an insulator a metal. A partly filled 4f shell has several states in r²SCAN, and a calculation can end in one that is up to 0.1 eV per atom above the lowest.", "Beside the open 4f shell of trivalent Ce, Eu or Yb, the gap in r²SCAN usually opens at the 4f levels, and was 4 to 8 times too narrow in our tests on five oxides.", "r²SCAN can choose the wrong magnetic order, or give one to a crystal that really has none."], "caution": "Some of these results are doubtful; see the notes after them.", "structure": {"cell": {"a": 9.004, "b": 10.058, "c": 14.372, "alpha": 82.14, "beta": 86.82, "gamma": 89.3}, "sites": [["Ce", "2i", 0.0209, 0.2692, 0.4591], ["Ce", "2i", 0.0826, 0.5804, 0.1668], ["Ce", "2i", 0.1057, 0.8827, 0.8176], ["Ce", "2i", 0.3311, 0.9124, 0.342], ["Ce", "2i", 0.3686, 0.5671, 0.6759], ["Ce", "2i", 0.4472, 0.2376, 0.0009], ["Si", "2i", 0.231, 0.9384, 0.0985], ["Si", "2i", 0.2488, -0.0021, 0.5842], ["Si", "2i", 0.2513, 0.5589, 0.9241], ["Si", "2i", 0.2741, 0.5586, 0.3938], ["S", "2i", 0.0101, 0.8737, 0.1141], ["S", "2i", 0.0152, 0.9934, 0.6232], ["S", "2i", 0.0424, 0.6474, 0.9524], ["S", "2i", 0.0696, 0.6445, 0.7219], ["S", "2i", 0.1063, 0.7003, 0.3456], ["S", "2i", 0.1861, 0.4819, 0.5314], ["S", "2i", 0.2482, 0.1133, 0.1667], ["S", "2i", 0.2568, 0.3858, 0.8521], ["S", "2i", 0.2945, 0.8072, 0.5408], ["S", "2i", 0.2983, 0.4112, 0.3039], ["S", "2i", 0.3084, 0.1316, 0.4632], ["S", "2i", 0.3212, 0.9814, 0.9572], ["S", "2i", 0.3395, 0.4999, 0.0569], ["S", "2i", 0.3557, 0.0256, 0.7061], ["S", "2i", 0.3666, 0.7839, 0.1657], ["S", "2i", 0.3833, 0.7097, 0.8402], ["S", "2i", 0.4809, 0.6539, 0.3943]], "relaxed_in": "r²SCAN", "starting_structure": "a measured one from the Crystallography Open Database"}, "values": {"gap_slope_with_pressure_meV_per_GPa": null, "gap_slope_with_log_volume_eV": null, "least_direct_gap_slope_with_log_volume_eV": null, "log_moment_slope_with_log_volume": null, "hydrostatic_bulk_modulus_GPa": null}, "ground_state": {"method": "r²SCAN", "program": "dft", "energy_above_hull_meV_per_atom": 4, "band_gap_eV": 0.59, "magnetic_order": "ferrimagnetic", "kind_of_order_is_decided_in_this_method": false}, "notes_on_the_results": {"notes": ["The moments end in another state, even with no strain, so the numbers that follow may be far off, and don't count as results. With 2% less and more volume (steps of 0.02 in ln V), and the shape and atoms relaxed, in the same magnetic order, the pressure changes by +1.01 and −0.91 GPa, which is a bulk modulus of 48.0 GPa. Each 1% of volume changes a by 0.34%, b by 0.31% and c by 0.34%, and the angles too. The r²SCAN gap changes by +7 meV when squeezed and by +19 meV when stretched. Those make no single slope. The squeezed side alone gives a dE/d ln V of −0.37 eV and the stretched side 0.96, and neither counts as a result. The least direct gap changes by +141 meV when squeezed and by +19 meV when stretched. Those make no single slope. The squeezed side alone gives a dE/d ln V of −7.04 eV and the stretched side 0.96, and neither counts as a result. The integral of the spin density's size, which is 0.25 μB per atom, changes by −0.21% when squeezed and by −0.06% when stretched, but some spins turn over, so no slope is given.", "Its elastic constants didn't settle whether the structure is mechanically stable, and these results are for it with its symmetry kept.", "The remaining notes are on the crystal's structure and ground state.", "The magnetic order is undecided, since the lowest states are too close to rank with confidence."]}, "run_times": {"this_property": ["r²SCAN relaxation in a fixed cell, with its SCF unconverged, 11 runs (54 atoms, 32 k-points, spin-polarised): 11 to 40 min each on 16 vCPUs, summing to 3.7 h.", "r²SCAN relaxation in a fixed cell, 11 runs (54 atoms, 32 k-points, spin-polarised): from 1.7 h (8 steps) to 4.1 h (6 steps) on 32 vCPUs, summing to 33 h.", "r²SCAN single point with band energies, 3 runs (54 atoms, 32 k-points, spin-polarised): from 4.9 min (bands at 42 k-points) to 8.9 min (bands at 41 k-points) on 16 vCPUs, summing to 19 min.", "Together these used 1107 vCPU-hours."]}}